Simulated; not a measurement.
{"formula": "LaCuO2", "space_group": "R-3m", "property": "the optical frequencies, with the atoms that move in each", "method": {"name": "lattice dynamics at Γ, starting from the crystal as relaxed in MS2", "program": "VASP 6.6.1", "run_in": "MS2", "as_run": ["VASP calculated the vibrations at Γ from displacements in MS2, for the relaxed crystal."], "in_general": "The harmonic frequencies at the zone centre of the primitive cell are calculated in the ground state's own method and magnetic order, for a metal or an insulator. They leave out the longitudinal shift, anharmonicity and the rest of the zone, so they can't show that a crystal is stable. Against 15 or more crystals' measurements, r²SCAN's and HSE06's highest frequency was typically 2 or 3% off, more if soft. Our DFT code gives the force constants, or VASP the forces on displaced atoms, from which our own scripts take them. The scripts impose the crystal's symmetry and the acoustic sum rule, and find the modes."}, "notes": ["VASP calculated the vibrations at Γ from displacements in MS2, for the relaxed crystal."], "values": {"lowest_optical_vibration_at_Γ_in_cm⁻¹": 116, "highest_vibration_at_Γ_without_the_longitudinal_shift_in_cm⁻¹": 649}, "structure": {"cell": {"a": 3.842, "c": 16.767}, "sites": [["La", "3a", 0, 0, 0], ["Cu", "3b", 0, 0, 0.5], ["O", "6c", 0, 0, 0.393]], "relaxed_in": "MS2", "starting_structure": "a measured one from the Crystallography Open Database"}, "notes_on_the_results": {"notes": ["Optical vibrations at Γ in cm⁻¹, each with the element that has the largest share of its kinetic energy: 116 (×2, 66% Cu), 191 (42% Cu), 281 (×2, 86% O), 303 (×2, 100% O), 619 (69% O), 649 (100% O). In a polar crystal these are the transverse frequencies.", "Each element's frequency in cm⁻¹, if one of its atoms moved in every primitive cell, all in step, with the other atoms held, as a root mean square over sites and directions: La 109, Cu 231 and O 411. That leaves out the forces between an atom and its own copies, the nearest 3.8 Å away, so an atom that moved alone could be far faster. The root mean square of all the frequencies at Γ, with the three acoustic ones as zero, is 317 cm⁻¹."]}, "run_times": {"this_calculation": ["VASP, MS2 forces in one displaced cell for Γ phonons, 4 runs (4 atoms, 196 k-points): 59 to 96 s each on 16 vCPUs, summing to 5.0 min."]}}